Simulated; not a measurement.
{"material": "KTa₀.₇₅Nb₀.₂₅O₃/CaZrO₃ on KTa₀.₇₅Nb₀.₂₅O₃(001)", "family": "junctions of perovskite oxides", "design": {"substrate": "KTa0.75Nb0.25O3", "face": "001", "first": "KTa0.75Nb0.25O3", "second": "CaZrO3"}, "junction": "KTa₀.₇₅Nb₀.₂₅O₃/CaZrO₃ on KTa₀.₇₅Nb₀.₂₅O₃(001)", "structure": "perovskite", "substrate": "KTa₀.₇₅Nb₀.₂₅O₃", "face": "(001)", "method": {"program": "dft", "version": "0.2.0 for most permittivities and relaxations of superlattices", "settings": "PAW at 520 eV. Each layer is relaxed in r²SCAN as a strained bulk crystal. Its band edges are those of a dielectric-dependent hybrid, which is PBE0 with its share of exact exchange set once to the inverse of the layer's electronic permittivity in r²SCAN. r²SCAN adds the shifts from a finer k-mesh and from spin–orbit coupling. The potentials at the atoms of an r²SCAN superlattice line up the two layers, whose middles are held while the interfaces relax, and the barriers are the mean of its two interfaces'."}, "check_against_measurements": {"summary": "The barrier for holes was compared with five measured junctions (Schafranek et al., 2011; Treske et al., 2015; Baniecki et al., 2017; Kim et al., 2019; Hoffmann et al., 2026), which are too few for a verdict. Two of the five are photoemission values that their authors think 0.3 and 0.4 eV too small, and two more junctions were left out since laboratories disagree. Its mean error was 0.58 eV in a value, more than the measured values' mean size of 0.34 eV, and 0.43 eV in a change between two junctions, which beats predicting no change (0.73 eV) only through one of the five. Two barriers calculated as 1.1 eV were measured as 0.16 and 0.30 eV, and one calculated as −0.54 eV as 0.15 eV. HSE06, which hadn't been chosen beforehand, did better on the same five, with 0.37 eV in a value and 0.16 eV in a change. The barrier for electrons did worse than predicting no change, with a mean error of 1.2 eV on six junctions, whose values were derived from valence offsets and gaps, or from tunnelling fits that their authors call underestimates (Kim et al., 2017 and 2019; Cho et al., 2021). Alloys and the gaps are unchecked.", "properties": {"barrier for holes": {"bar": "missed, with too few cases, an error in a change of 0.43 eV, against a bar of 0.35 and 0.73 for predicting no change, and an error in a value of 0.58 eV, against a bar of 0.17", "least_change_taken_as_resolved": "0.75 eV"}}, "failed": {"barrier for electrons": "an error in a change of 0.83 eV, against a bar of 0.13 and 0.27 for predicting no change"}}, "warnings": "An alloy is one small ordered cell, the interfaces are undoped, and the atoms don't vibrate. Whether a layer could be grown, or would relax its strain, separate or take another structure, is untested. Each bulk layer keeps a centre of inversion, so a ferroelectric is calculated unpolarised. The superlattice's free planes can polarise. In five junctions with a titanate, barring their moves in the plane changed the r²SCAN line-up by up to 0.05 eV. Relaxed in the DFT code's r²SCAN, eleven alloys' lattice constants lay from 0.1% below to 0.8% above the interpolated ones, so an alloy's strains can be out by that much. Two B cations in equal amounts are in rock-salt order, whose gap may be far from a random alloy's. The layers share an AO plane at one interface and a BO₂ plane at the other, and the barriers are the mean of the two. Those planes leave no charge even where the cations' valences differ, so any electron gas is left out.", "definitions": "The barrier for electrons is the second layer's conduction edge less the first's, and that for holes is the first's valence edge less the second's. Of the four methods, the last is the result, and the only one that the check against measurements speaks of. The substrate only sets the lattice in the plane. Strain is positive under tension, against a lattice that in an alloy is interpolated linearly between calculated ones.", "barriers_from_the_first_layer_into_the_second_eV": {"r²SCAN": {"electrons": 2.174, "holes": 0.049}, "HSE06": {"electrons": 2.284, "holes": 0.079}, "dielectric-dependent hybrid": {"electrons": 2.387, "holes": 0.305}, "that hybrid with spin–orbit coupling": {"electrons": 2.434, "holes": 0.293}}, "calculated_alignment": "straddling (type I)", "layers": [{"material": "KTa₀.₇₅Nb₀.₂₅O₃", "is_an_ordered_model_of_an_alloy": true, "strains_along_the_cell_vectors_in_the_plane_percent": [0.0, 0.0], "principal_strains_in_the_plane_percent": [0.0, 0.0], "strain_along_the_growth_percent": -0.0, "mean_bonds_A": {"Ta–O": 1.995, "Nb–O": 1.997}, "mean_B_O_B_angles_degrees": {"in the plane": 180.0, "across the plane": 180.0}, "electronic_permittivity_r2scan": 5.11, "share_of_exact_exchange": 0.196, "orbitals_of_the_edges_r2scan": {"valence": {"O 2p": 1.0}, "conduction": {"Ta 5d": 0.439, "Nb 4d": 0.555}}, "gap_eV": {"r²SCAN": 2.296, "HSE06": 3.22, "dielectric-dependent hybrid": 3.5, "that hybrid with spin–orbit coupling": 3.45}, "structure_before_relaxing_A": {"symbols": ["O", "O", "O", "O", "O", "O", "O", "O", "O", "O", "O", "O", "Ta", "Ta", "Ta", "Nb", "K", "K", "K", "K"], "cell": [[5.645, 0.0, 0.0], [0.0, 5.645, 0.0], [0.0, 0.0, 7.983]], "positions": [[1.270125, 1.552375, -0.199581], [4.092625, 1.270125, 0.199581], [1.552375, 4.374875, -0.199581], [4.374875, 4.092625, 0.199581], [0.282242, 0.0, 1.99575], [2.540258, 2.8225, 1.99575], [1.270125, 1.552375, 4.191081], [4.092625, 1.270125, 3.791919], [1.552375, 4.374875, 4.191081], [4.374875, 4.092625, 3.791919], [-0.282242, 0.0, 5.98725], [3.104742, 2.8225, 5.98725], [0.0, 0.0, 0.0], [2.8225, 2.8225, 0.0], [0.0, 0.0, 3.9915], [2.8225, 2.8225, 3.9915], [2.8225, 0.0, 1.99575], [0.0, 2.8225, 1.99575], [2.8225, 0.0, 5.98725], [0.0, 2.8225, 5.98725]]}, "structure_after_relaxing_A": {"symbols": ["O", "O", "O", "O", "O", "O", "O", "O", "O", "O", "O", "O", "Ta", "Ta", "Ta", "Nb", "K", "K", "K", "K"], "cell": [[5.645, 0.0, 0.0], [0.0, 5.645, 0.0], [8.2e-05, 0.000202, 7.982771]], "positions": [[1.411265, 1.411433, 7.982654], [4.23375, 1.41106, 0.000147], [1.411332, 4.234142, 7.982624], [4.233817, 4.233769, 0.000117], [0.000167, -7.1e-05, 1.995655], [2.822331, 2.822448, 1.99424], [1.410139, 1.410206, 3.991533], [4.235041, 1.410151, 3.991252], [1.41004, 4.235051, 3.991519], [4.234943, 4.234996, 3.991238], [5.644915, 0.000273, 5.987116], [2.82275, 2.822755, 5.988531], [0.0, 0.0, 0.0], [2.8225, 2.8225, 0.0], [4.1e-05, 0.000101, 3.991386], [2.822541, 2.822601, 3.991386], [2.822458, -5.5e-05, 1.998887], [-1.6e-05, 2.822466, 1.998804], [2.822624, 0.000258, 5.983884], [9.8e-05, 2.822736, 5.983967]]}}, {"material": "CaZrO₃", "is_an_ordered_model_of_an_alloy": false, "strains_along_the_cell_vectors_in_the_plane_percent": [-0.46, -0.46], "principal_strains_in_the_plane_percent": [-0.46, -0.46], "strain_along_the_growth_percent": 0.26, "mean_bonds_A": {"Zr–O": 2.096}, "mean_B_O_B_angles_degrees": {"in the plane": 145.7, "across the plane": 144.7}, "electronic_permittivity_r2scan": 4.26, "share_of_exact_exchange": 0.235, "orbitals_of_the_edges_r2scan": {"valence": {"O 2p": 0.989, "Zr 4p": 0.011}, "conduction": {"O 2p": 0.033, "Zr 4d": 0.967}}, "gap_eV": {"r²SCAN": 4.519, "HSE06": 5.584, "dielectric-dependent hybrid": 6.192, "that hybrid with spin–orbit coupling": 6.177}, "structure_before_relaxing_A": {"symbols": ["O", "O", "O", "O", "O", "O", "O", "O", "O", "O", "O", "O", "Zr", "Zr", "Zr", "Zr", "Ca", "Ca", "Ca", "Ca"], "cell": [[5.645, 0.0, 0.0], [0.0, 5.645, 0.0], [0.0, 0.0, 8.042143]], "positions": [[1.270125, 1.552375, -0.201054], [4.092625, 1.270125, 0.201054], [1.552375, 4.374875, -0.201054], [4.374875, 4.092625, 0.201054], [0.28225, 0.0, 2.010536], [2.54025, 2.8225, 2.010536], [1.270125, 1.552375, 4.222125], [4.092625, 1.270125, 3.820018], [1.552375, 4.374875, 4.222125], [4.374875, 4.092625, 3.820018], [-0.28225, 0.0, 6.031607], [3.10475, 2.8225, 6.031607], [0.0, 0.0, 0.0], [2.8225, 2.8225, 0.0], [0.0, 0.0, 4.021071], [2.8225, 2.8225, 4.021071], [2.8225, 0.0, 2.010536], [0.0, 2.8225, 2.010536], [2.8225, 0.0, 6.031607], [0.0, 2.8225, 6.031607]]}, "structure_after_relaxing_A": {"symbols": ["O", "O", "O", "O", "O", "O", "O", "O", "O", "O", "O", "O", "Zr", "Zr", "Zr", "Zr", "Ca", "Ca", "Ca", "Ca"], "cell": [[5.645, 0.0, 0.0], [0.0, 5.645, 0.0], [0.0, 0.0, 8.041186]], "positions": [[1.116613, 1.703842, 7.585377], [3.939113, 1.118658, 0.455808], [1.705887, 4.526342, 7.585377], [4.528387, 3.941158, 0.455808], [0.598416, 0.226882, 2.010296], [2.224084, 3.049382, 2.010296], [1.116613, 1.703842, 4.476401], [3.939113, 1.118658, 3.564785], [1.705887, 4.526342, 4.476401], [4.528387, 3.941158, 3.564785], [5.046584, -0.226882, 6.030889], [3.420916, 2.595618, 6.030889], [0.0, -0.0, -0.0], [2.8225, 2.8225, -0.0], [0.0, -0.0, 4.020593], [2.8225, 2.8225, 4.020593], [2.883962, -0.262022, 2.010296], [-0.061462, 2.560478, 2.010296], [2.761038, 0.262022, 6.030889], [0.061462, 3.084522, 6.030889]]}}], "superlattice": {"thicknesses_A": {"CaZrO₃": 22.1, "KTa₀.₇₅Nb₀.₂₅O₃": 25.9}, "atoms_held": [1, 3, 6, 8, 11, 14, 17, 20, 23, 26, 29, 31, 34, 36, 39, 42, 45, 48, 51, 53, 56, 59, 63, 66, 70, 73, 76, 79, 82, 85, 89, 92, 95, 98, 102, 105, 108, 111, 115, 118], "structure_before_relaxing_A": {"symbols": ["O", "O", "O", "O", "O", "O", "O", "O", "O", "O", "O", "O", "O", "O", "O", "O", "O", "O", "O", "O", "O", "O", "O", "O", "O", "O", "O", "O", "O", "O", "O", "O", "O", "Zr", "Zr", "Zr", "Zr", "Zr", "Zr", "Zr", "Zr", "Zr", "Zr", "Zr", "Ca", "Ca", "Ca", "Ca", "Ca", "Ca", "Ca", "Ca", "Ca", "Ca", "Ca", "O", "O", "O", "O", "O", "O", "O", "O", "O", "O", "O", "O", "O", "O", "O", "O", "O", "O", "O", "O", "O", "O", "O", "O", "O", "O", "O", "O", "O", "O", "O", "O", "O", "O", "O", "O", "O", "O", "O", "Ta", "Ta", "Ta", "Ta", "Ta", "Ta", "Ta", "Ta", "Ta", "Ta", "Nb", "Nb", "Nb", "K", "K", "K", "K", "K", "K", "K", "K", "K", "K", "K", "K", "K"], "cell": [[5.645, 0.0, 0.0], [0.0, 5.645, 0.0], [0.000266, 0.000656, 48.057267]], "positions": [[1.11688, 1.704498, 47.601459], [1.116613, 1.703842, 7.585377], [1.116613, 1.703842, 15.626563], [3.939113, 1.118658, 8.496994], [3.939113, 1.118658, 16.53818], [1.706153, 4.526998, 47.601459], [1.705887, 4.526342, 7.585377], [1.705887, 4.526342, 15.626563], [4.528387, 3.941158, 8.496994], [4.528387, 3.941158, 16.53818], [0.598416, 0.226882, 2.010296], [0.598416, 0.226882, 10.051482], [0.598416, 0.226882, 18.092668], [2.224084, 3.049382, 2.010296], [2.224084, 3.049382, 10.051482], [2.224084, 3.049382, 18.092668], [1.116613, 1.703842, 4.476401], [1.116613, 1.703842, 12.517587], [1.116613, 1.703842, 20.558773], [3.939113, 1.118658, 3.564785], [3.939113, 1.118658, 11.605971], [3.939113, 1.118658, 19.647157], [1.705887, 4.526342, 4.476401], [1.705887, 4.526342, 12.517587], [1.705887, 4.526342, 20.558773], [4.528387, 3.941158, 3.564785], [4.528387, 3.941158, 11.605971], [4.528387, 3.941158, 19.647157], [5.046584, 5.418118, 6.030889], [5.046584, 5.418118, 14.072075], [3.420916, 2.595618, 6.030889], [3.420916, 2.595618, 14.072075], [3.420916, 2.595618, 22.113261], [-0.0, -0.0, 0.0], [5.645, 5.645, 8.041186], [5.645, 5.645, 16.082372], [2.8225, 2.8225, 8.041186], [2.8225, 2.8225, 16.082372], [5.645, 5.645, 4.020593], [5.645, 5.645, 12.061779], [5.645, 5.645, 20.102965], [2.8225, 2.8225, 4.020593], [2.8225, 2.8225, 12.061779], [2.8225, 2.8225, 20.102965], [2.883962, 5.382978, 2.010296], [2.883962, 5.382978, 10.051482], [2.883962, 5.382978, 18.092668], [5.583538, 2.560478, 2.010296], [5.583538, 2.560478, 10.051482], [5.583538, 2.560478, 18.092668], [2.761038, 0.262022, 6.030889], [2.761038, 0.262022, 14.072075], [0.061462, 3.084522, 6.030889], [0.061462, 3.084522, 14.072075], [0.061462, 3.084522, 22.113261], [1.411204, 1.411281, 24.108837], [1.411286, 1.411483, 32.091608], [1.411368, 1.411685, 40.074379], [4.233771, 1.41111, 24.109101], [4.233853, 1.411312, 32.091872], [4.233935, 1.411514, 40.074643], [4.23375, 1.41106, 0.000147], [1.411271, 4.23399, 24.108807], [1.411353, 4.234192, 32.091578], [1.411435, 4.234394, 40.074349], [4.233838, 4.233819, 24.109071], [4.23392, 4.234021, 32.091842], [4.234002, 4.234223, 40.074613], [4.233817, 4.233769, 0.000117], [0.000188, 5.644979, 26.104609], [0.00027, 5.645181, 34.08738], [0.000352, 5.645383, 42.070151], [2.822352, 2.822498, 26.103194], [2.822434, 2.8227, 34.085965], [2.822516, 2.822902, 42.068736], [1.41016, 1.410256, 28.100487], [1.410242, 1.410458, 36.083258], [1.410324, 1.41066, 44.066029], [4.235062, 1.410201, 28.100206], [4.235144, 1.410403, 36.082977], [4.235226, 1.410605, 44.065748], [1.410061, 4.235101, 28.100473], [1.410143, 4.235303, 36.083244], [1.410225, 4.235505, 44.066015], [4.234964, 4.235046, 28.100192], [4.235046, 4.235248, 36.082963], [4.235128, 4.23545, 44.065734], [5.644854, 5.645121, 22.113299], [5.644936, 5.645323, 30.09607], [5.645018, 0.000525, 38.078841], [5.6451, 0.000727, 46.061612], [2.822771, 2.822805, 30.097485], [2.822853, 2.823007, 38.080256], [2.822935, 2.823209, 46.063027], [5.645021, 5.64505, 24.108954], [5.645103, 5.645252, 32.091725], [5.645185, 5.645454, 40.074496], [2.822521, 2.82255, 24.108954], [2.822603, 2.822752, 32.091725], [2.822685, 2.822954, 40.074496], [2.8225, 2.8225, -0.0], [5.645062, 5.645151, 28.10034], [5.645144, 5.645353, 36.083111], [5.645226, 5.645555, 44.065882], [2.822562, 2.822651, 28.10034], [2.822644, 2.822853, 36.083111], [2.822726, 2.823055, 44.065882], [2.822479, 5.644995, 26.107841], [2.822561, 5.645197, 34.090612], [2.822643, 5.645399, 42.073383], [5.645005, 2.822516, 26.107758], [5.645087, 2.822718, 34.090529], [5.645169, 2.82292, 42.0733], [2.822563, 5.645106, 22.110067], [2.822645, 5.645308, 30.092838], [2.822727, 5.64551, 38.075609], [2.822809, 0.000712, 46.05838], [5.645119, 2.822786, 30.092921], [5.645201, 2.822988, 38.075692], [0.000283, 2.82319, 46.058463]]}, "structure_after_relaxing_A": {"symbols": ["O", "O", "O", "O", "O", "O", "O", "O", "O", "O", "O", "O", "O", "O", "O", "O", "O", "O", "O", "O", "O", "O", "O", "O", "O", "O", "O", "O", "O", "O", "O", "O", "O", "Zr", "Zr", "Zr", "Zr", "Zr", "Zr", "Zr", "Zr", "Zr", "Zr", "Zr", "Ca", "Ca", "Ca", "Ca", "Ca", "Ca", "Ca", "Ca", "Ca", "Ca", "Ca", "O", "O", "O", "O", "O", "O", "O", "O", "O", "O", "O", "O", "O", "O", "O", "O", "O", "O", "O", "O", "O", "O", "O", "O", "O", "O", "O", "O", "O", "O", "O", "O", "O", "O", "O", "O", "O", "O", "O", "Ta", "Ta", "Ta", "Ta", "Ta", "Ta", "Ta", "Ta", "Ta", "Ta", "Nb", "Nb", "Nb", "K", "K", "K", "K", "K", "K", "K", "K", "K", "K", "K", "K", "K"], "cell": [[5.645, 0.0, 0.0], [0.0, 5.645, 0.0], [0.000266, 0.000656, 48.057267]], "positions": [[1.201616, 1.717816, 47.978118], [1.116613, 1.703842, 7.585377], [1.11694, 1.69403, 15.591459], [3.939113, 1.118658, 8.496994], [3.906828, 1.103368, 16.50933], [1.699587, 4.477272, 47.988904], [1.705887, 4.526342, 7.585377], [1.685078, 4.520921, 15.63226], [4.528387, 3.941158, 8.496994], [4.513587, 3.949817, 16.574967], [0.504518, 0.200339, 2.043139], [0.598416, 0.226882, 10.051482], [0.562871, 0.286636, 18.075184], [2.335966, 2.986981, 2.004646], [2.224084, 3.049382, 10.051482], [2.2298, 2.993649, 18.069312], [1.120205, 1.684841, 4.47416], [1.116613, 1.703842, 12.517587], [0.964101, 1.842454, 20.515242], [3.885783, 1.056344, 3.599115], [3.939113, 1.118658, 11.605971], [3.937131, 1.173852, 19.632044], [1.701935, 4.504933, 4.455194], [1.705887, 4.526342, 12.517587], [1.69953, 4.569159, 20.227914], [4.574707, 3.878896, 3.599994], [4.528387, 3.941158, 11.605971], [4.491329, 3.975541, 19.830245], [5.033758, 5.405854, 6.042682], [5.046584, 5.418118, 14.072075], [3.430007, 2.585187, 6.036183], [3.420916, 2.595618, 14.072075], [3.165275, 2.820252, 22.193216], [0.015487, -0.026082, 0.032637], [5.645, 5.645, 8.041186], [5.623623, 5.663935, 16.071803], [2.8225, 2.8225, 8.041186], [2.814572, 2.821471, 16.069993], [5.615147, 5.641532, 4.046099], [5.645, 5.645, 12.061779], [5.670396, 5.676439, 20.056552], [2.846956, 2.815065, 4.043969], [2.8225, 2.8225, 12.061779], [2.732432, 2.801552, 20.067509], [2.81928, 5.414872, 1.966479], [2.883962, 5.382978, 10.051482], [2.841797, 5.38437, 18.111028], [5.615763, 2.587578, 1.965138], [5.583538, 2.560478, 10.051482], [5.544425, 2.608544, 18.169321], [2.748926, 0.257519, 6.018311], [2.761038, 0.262022, 14.072075], [0.069619, 3.080762, 6.022552], [0.061462, 3.084522, 14.072075], [-0.092235, 3.074308, 22.126486], [1.397291, 1.428686, 23.995892], [1.411286, 1.411483, 32.091608], [1.413569, 1.410851, 40.066492], [4.263601, 1.409818, 24.189137], [4.233853, 1.411312, 32.091872], [4.233617, 1.411019, 40.078125], [3.99597, 1.298336, 0.393162], [1.393018, 4.175617, 24.005224], [1.411353, 4.234192, 32.091578], [1.413299, 4.23074, 40.062557], [4.253737, 4.213784, 24.238477], [4.23392, 4.234021, 32.091842], [4.232934, 4.230757, 40.074372], [4.379454, 4.031908, 0.406289], [0.086168, 5.622748, 26.121307], [0.00027, 5.645181, 34.08738], [0.020853, 5.638777, 42.054017], [2.782928, 2.791862, 26.116595], [2.822434, 2.8227, 34.085965], [2.802633, 2.831081, 42.069067], [1.423289, 1.384473, 28.133223], [1.410242, 1.410458, 36.083258], [1.415042, 1.414117, 44.088241], [4.248656, 1.380421, 28.089517], [4.235144, 1.410403, 36.082977], [4.236034, 1.421548, 44.013544], [1.424882, 4.208501, 28.127865], [1.410143, 4.235303, 36.083244], [1.418017, 4.229943, 44.090166], [4.247015, 4.207187, 28.087393], [4.235046, 4.235248, 36.082963], [4.229049, 4.236462, 44.015595], [5.474968, 5.474037, 22.207966], [5.643899, 5.629059, 30.100295], [5.645018, 0.000525, 38.078841], [5.542224, -0.001717, 46.005895], [2.840035, 2.812791, 30.101094], [2.822853, 2.823007, 38.080256], [2.944537, 2.833431, 46.099947], [5.637466, 5.723629, 24.121646], [5.645103, 5.645252, 32.091725], [5.647733, 5.688274, 40.077751], [2.841342, 2.893375, 24.114872], [2.822603, 2.822752, 32.091725], [2.822512, 2.866431, 40.068003], [2.76237, 2.816337, 0.022527], [5.66116, 5.727573, 28.111268], [5.645144, 5.645353, 36.083111], [5.644915, 5.756218, 44.067394], [2.829991, 2.90809, 28.10884], [2.822644, 2.822853, 36.083111], [2.837684, 2.933563, 44.048985], [2.836421, 5.680855, 26.134293], [2.822561, 5.645197, 34.090612], [2.823228, 5.691981, 42.058399], [5.661183, 2.854921, 26.142562], [5.645087, 2.822718, 34.090529], [5.651139, 2.865593, 42.057867], [2.824121, 5.726601, 22.147153], [2.829138, 5.665234, 30.105922], [2.822727, 5.64551, 38.075609], [2.820358, 0.072185, 46.007088], [5.648419, 2.839071, 30.105564], [5.645201, 2.822988, 38.075692], [-0.001475, 2.88713, 46.003821]]}}, "run_times": ["r²SCAN relaxation of a strained layer in the DFT code, 4 runs (20 atoms): 24 to 49 s each on 16 vCPUs (AMD EPYC, Intel Xeon).", "r²SCAN bands and permittivity of a strained layer in the DFT code, 2 runs (20 atoms): 68 to 73 s each on 16 vCPUs (AMD EPYC, Intel Xeon).", "r²SCAN, HSE06, dielectric-dependent hybrid and spin–orbit levels of a strained layer in the DFT code, 2 runs (20 atoms): 131 to 154 s each on 16 vCPUs (AMD EPYC, Intel Xeon).", "r²SCAN relaxation of the superlattice (120 atoms): 633 s on 16 vCPUs (Intel Xeon)."]}